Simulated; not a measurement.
{"formula": "Yb2Fe3O7", "space_group": "Cmc2_1", "property": "a calculation that gave no result", "of": {"calculation": "the phonons' Boltzmann equation", "settings": {"functional": "r2SCAN+U", "temperature": 300, "grain": 100}}, "method": {"name": "the phonons' Boltzmann equation, for the crystal as relaxed in r²SCAN+U (U = 2.5 eV on Fe)", "program": "dft"}, "notes": ["The remaining notes are on the crystal's structure and ground state.", "The crystal's structure is within 0.1 Å of space group P6_3/mmc.", "r²SCAN binds trivalent Yb too weakly, by about 0.6 eV for each Yb atom beyond its usual error, and divalent YbCl₂ by 0.4, in our tests against measurement. It also puts Yb's filled 4f levels too high, which narrows the gap of a compound of divalent Yb or closes it.", "r²SCAN+U can choose the wrong magnetic order, or give one to a crystal that really has none.", "With a U, an order of the d orbitals can distort a crystal far more than it really does."], "caution": "The crystal's structure or ground state is in some doubt; see the notes after the results.", "structure": {"cell": {"a": 3.471, "b": 6.019, "c": 28.428}, "sites": [["Yb", "4a", 0, 0.1663, 0], ["Yb", "4a", 0, 0.1662, 0.2048], ["Fe", "4a", 0, 0.1649, 0.3945], ["Fe", "4a", 0, 0.1686, 0.8103], ["Fe", "4a", 0, 0.4996, 0.1024], ["O", "4a", 0, 0.1628, 0.3194], ["O", "4a", 0, 0.1664, 0.1025], ["O", "4a", 0, 0.1671, 0.4616], ["O", "4a", 0, 0.167, 0.7433], ["O", "4a", 0, 0.1702, 0.8851], ["O", "4a", 0, 0.4994, 0.171], ["O", "4a", 0, 0.4996, 0.0339]], "relaxed_in": "r²SCAN+U (U = 2.5 eV on Fe)", "starting_structure": "a calculated one from the Materials Project"}, "ground_state": {"method": "r²SCAN+U", "program": "dft", "energy_above_hull_meV_per_atom": 36, "magnetic_order": "ferrimagnetic", "kind_of_order_is_decided_in_this_method": false}, "notes_on_the_results": {"notes": ["The conductivity isn't settled, since in 1 of the first 2 pairs of displaced supercells the electrons settled with other magnetic moments than the crystal's at rest. The supercells have other k-points and another smearing than the ground state, which can change a metal's moments too.", "The remaining notes are on the crystal's structure and ground state.", "The crystal's relaxation began in space group P6_3/mmc with 24 atoms in the primitive cell, and didn't keep that symmetry.", "Another structure of this formula, one from the Materials Project in space group Pmma, lies 18 meV per atom below the crystal.", "The lowest calculated mixture of competing phases rests on the fitted energy of Fe, with which that metal's compounds are usually off by 0.1 eV for each of its atoms, and seldom by over 0.3. Alloys and other metal-rich compounds of Fe are left out in r²SCAN+U, and one of them might lower the mixture.", "The magnetic order is undecided, since a search that included doubled cells couldn't be completed, and an order in one may lie lower. Within the cell too, the lowest states are too close to rank with confidence.", "The crystal comes out as a metal with its U, which suits insulators: a U favours moments, and an order of charges or orbitals that would open a gap can be missed."]}, "run_times": {"this_calculation": ["Drawing of randomly displaced supercells: 2 s on 4 vCPUs (AMD EPYC).", "r²SCAN+U single point, with its SCF unconverged, 4 runs (spin-polarised): from 33 min (72 atoms, 16 k-points) to 3.1 h (120 atoms, 12 k-points) on 16 vCPUs, summing to 7.7 h.", "r²SCAN+U single point, 4 runs (spin-polarised): from 89 min (72 atoms, 16 k-points) to 9.2 h (120 atoms, 12 k-points) on 32 vCPUs (Intel Xeon), summing to 20 h.", "Together these used 759 vCPU-hours."]}}